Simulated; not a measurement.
{"reaction": "GeMe3(iBu) → GeMe3 + iBu", "what": "Loss of iBu from isobutyltrimethylgermane as a radical, in the gas", "ligands": {"Me": "methyl", "iBu": "isobutyl"}, "about": "Each species is calculated as one uncharged molecule in vacuum, in its lowest form found, whatever its form in a real solid, liquid or vapour. Molecules are chosen to fill series, and some have never been made.", "series": ["Loss of iBu from MMe3(iBu) as a radical, in the gas", "Loss of X from GeMe3X as a radical, in the gas", "Loss of iBu from Ge(iBu)Z3 as a radical, in the gas"], "method": {"program": "The DFT code, in Gaussian basis sets, with all electrons and scalar relativity (X2C).", "structures": "Shapes, conformers and spins were searched with the learned potential OrbMol-v2. The lowest few of each spin were then relaxed in PBE0-D3(BJ), which also gave the harmonic vibrations. That used x2c-TZVPPall on C and H, and the energies' basis on other atoms.", "energies": "Single points on those structures, each with a search for lower electronic states, in x2c-TZVPPall (quadruple zeta from K on) with added diffuse functions, and with no counterpoise correction. Open shells are unrestricted, and so is a singlet where that lowers it. Each species has the spin that is lowest in ωB97M-V, which is the main method. ωB97M(2) is a double hybrid.", "CCSD(T)": "On restricted Hartree–Fock orbitals, in x2c-TZVPPall, plus MP2's change on going to x2c-QZVPPall with added diffuse functions. Hf to Hg instead have cc-pwCVTZ-PP and cc-pwCVQZ-PP, with core potentials. The valence is correlated, with any shells just under it, and the rest is frozen. It isn't extrapolated to a complete basis.", "thermal_terms": "An ideal gas at 1 bar, of rigid rotors with PBE0-D3(BJ)'s unscaled harmonic vibrations. The entropy of modes under about 100 cm⁻¹ is damped by Grimme's formula. Only one conformer counts, so entropies and free energies of floppy molecules are rough. All the methods share these terms, and the spin–orbit shift.", "charges_and_bond_orders": "Intrinsic charges and spin populations come from the DFT code's own form of intrinsic atomic orbitals, and bond orders are Wiberg–Mayer indices in similar orbitals.", "spin_orbit_coupling": "Only degenerate radicals' first-order lowering is counted, from their PBE0 orbitals, or for a free atom from the DFT code's built-in PBE atom."}, "check_against_measurements": "On 36 measured main-group bond enthalpies (nearly all to H, halogens or alkyls, and none of them to Ga or In), ωB97M-V is off by a mean of 10 kJ/mol (3.1%), and passes the marks that were set beforehand. Its changes between like molecules are 18% off, and 40 of the 40 clear ones have the right sign. The other methods' mean errors are PBE0-D3(BJ) 4.7% on 39, r²SCAN-D4 5.4% on 39, ωB97M(2) 3.3%, CCSD(T) 3.3% on 38. Cases that the two ωB97M functionals were probably fitted to don't count for those.", "check_of_the_search": "Of 139 random reactions that were searched again, with 2.5 times the effort and other random starts, 0 of 263 species and 2 of 32 saddles came out over 4 kJ/mol lower. The largest fall in a barrier was 41 kJ/mol (13%). The reaction enthalpies moved by a mean of 0.1 kJ/mol (0.04%). That leaves out 1 whose repeat hadn't ended.", "products_less_reactants": {"enthalpy_at_298_K_kJ_per_mol": {"ωB97M-V": 323.7, "PBE0-D3(BJ)": 311.7, "r²SCAN-D4": 294.9, "ωB97M(2)": 331.5, "CCSD(T)": 329.8}, "agreement": "The 5 values agree on its sign. They span 37 kJ/mol, or 11% of ωB97M-V's.", "its_parts_kJ_per_mol": {"ωB97M-V electronic energy": 337.9, "spin–orbit shift": 0.0, "PBE0-D3(BJ) zero-point energy": -17.0, "heating to 298 K": 2.8}, "PBE0-D3(BJ)_entropy_at_298_K_J_per_mol_K": 191, "ωB97M-V_Gibbs_energy_at_1_bar_kJ_per_mol": {"298 K": 267, "500 K": 226, "700 K": 186}, "D3(BJ)_dispersion's_part_of_PBE0's_value_kJ_per_mol": 16.9}, "the_broken_bond_in_PBE0-D3(BJ)": {"ligand": "iBu", "distances_Å": {"Ge–C": 1.965}, "bond_order": 0.89, "relaxed_force_constant_N_per_m": 244, "ligand's_intrinsic_charge_e": -0.23, "ligand's_Bader_charge_e": -0.38, "electronic_energy_to_part_the_unrelaxed_fragments_kJ_per_mol": 362, "their_relaxation_afterwards_kJ_per_mol": {"the rest": -1, "the ligand": -36}}, "ceilings_on_the_rate": {"method": "A rough ceiling, as no path was searched: the equilibrium constant, times the rate at which the two products would rejoin if every collision of hard spheres 5 Å across did so, and at most kT/h. A barrier to rejoining, a change of spin or the need to line up makes the real rate lower, perhaps by powers of ten. It's the forward rate alone, in the high-pressure limit, so a small molecule at a reactor's pressure can be far slower, and a surface far faster. The rates aren't checked against measurements, and an error of 10 kJ/mol changes one 8-fold at 300 °C. The methods share their entropies, whose error can be tenfold too, and isn't in the spread.", "200 °C": {"log10_of_the_rate_per_s": {"ωB97M-V": -15.8, "PBE0-D3(BJ)": -14.4, "r²SCAN-D4": -12.6, "ωB97M(2)": -16.6, "CCSD(T)": -16.4}, "spread_across_methods_in_powers_of_ten": 4.0, "in_ωB97M-V": {"set_by": "the products' parting", "ΔH_kJ_per_mol": 323, "log10_of_the_prefactor_of_exp(−ΔH/RT)_per_s": 19.9}}, "300 °C": {"log10_of_the_rate_per_s": {"ωB97M-V": -9.5, "PBE0-D3(BJ)": -8.4, "r²SCAN-D4": -6.9, "ωB97M(2)": -10.2, "CCSD(T)": -10.1}, "spread_across_methods_in_powers_of_ten": 3.3, "in_ωB97M-V": {"set_by": "the products' parting", "ΔH_kJ_per_mol": 323, "log10_of_the_prefactor_of_exp(−ΔH/RT)_per_s": 19.9}}, "400 °C": {"log10_of_the_rate_per_s": {"ωB97M-V": -5.1, "PBE0-D3(BJ)": -4.2, "r²SCAN-D4": -2.9, "ωB97M(2)": -5.7, "CCSD(T)": -5.6}, "spread_across_methods_in_powers_of_ten": 2.8, "in_ωB97M-V": {"set_by": "the products' parting", "ΔH_kJ_per_mol": 322, "log10_of_the_prefactor_of_exp(−ΔH/RT)_per_s": 19.8}}}, "species": [{"species": "GeMe3(iBu)", "name": "isobutyltrimethylgermane", "formula": "C7H18Ge", "spin": "singlet", "starts_relaxed": {"by the learned potential": 32, "by DFT, until clearly higher": 3}, "in_PBE0-D3(BJ)": {"bonds_to_the_centre": [{"ligand": "Me", "count": 3, "distances_Å": {"Ge–C": 1.954}, "bond_order": 0.91, "relaxed_force_constant_N_per_m": 254, "ligand's_intrinsic_charge_e": -0.26}, {"ligand": "iBu", "count": 1, "distances_Å": {"Ge–C": 1.965}, "bond_order": 0.89, "relaxed_force_constant_N_per_m": 244, "ligand's_intrinsic_charge_e": -0.23}], "angles_degrees": {"C–Ge–C": [108, 109, 110, 112]}, "centre's_charge_e": {"intrinsic": 1.0, "Bader": 1.6}, "dipole_moment_D": 0.12, "highest_filled_level_eV": -7.56, "orbital_gap_eV": 7.29, "zero_point_energy_kJ_per_mol": 608.4, "entropy_at_298_K_J_per_mol_K": 476, "strongest_harmonic_infrared_bands_[cm⁻¹,km/mol]": [[837, 142], [3032, 58], [3109, 64], [3119, 73], [3142, 56]], "atoms_Å": "Ge 0.000 0.000 0.000; C 1.301 0.208 -1.443; H 0.845 -0.048 -2.400; H 1.644 1.243 -1.493; H 2.168 -0.436 -1.294; C -1.467 1.249 -0.320; H -1.094 2.273 -0.372; H -2.203 1.190 0.484; H -1.968 1.019 -1.262; C 0.837 0.430 1.713; H 1.213 1.453 1.700; H 1.672 -0.240 1.922; H 0.114 0.340 2.525; C 1.440 -3.070 0.287; C 0.043 -2.854 0.850; C -0.713 -4.174 0.915; C -0.742 -1.819 0.049; H 1.977 -3.837 0.850; H 2.038 -2.158 0.318; H 1.388 -3.397 -0.755; H 0.149 -2.480 1.876; H -1.708 -4.041 1.343; H -0.179 -4.911 1.521; H -0.836 -4.594 -0.088; H -0.857 -2.163 -0.985; H -1.755 -1.732 0.455"}}, {"species": "GeMe3", "name": "trimethylgermanium", "formula": "C3H9Ge", "spin": "doublet", "⟨S²⟩_in_ωB97M-V": 0.751, "starts_relaxed": {"by the learned potential": 16, "by DFT, until clearly higher": 1}, "in_PBE0-D3(BJ)": {"bonds_to_the_centre": [{"ligand": "Me", "count": 3, "distances_Å": {"Ge–C": 1.962}, "bond_order": 0.94, "relaxed_force_constant_N_per_m": 238, "ligand's_intrinsic_charge_e": -0.24}], "angles_degrees": {"C–Ge–C": [110]}, "centre's_charge_e": {"intrinsic": 0.71, "Bader": 1.12}, "centre's_intrinsic_spin_population": 0.85, "dipole_moment_D": 0.63, "highest_filled_level_eV": -5.24, "orbital_gap_eV": 3.33, "zero_point_energy_kJ_per_mol": 285.1, "entropy_at_298_K_J_per_mol_K": 354, "strongest_harmonic_infrared_bands_[cm⁻¹,km/mol]": [[592, 64], [840, 120], [3043, 33], [3132, 24], [3158, 20]], "atoms_Å": "Ge 0.000 0.000 0.000; C 1.305 0.403 -1.408; H 0.815 0.469 -2.379; H 1.784 1.363 -1.193; H 2.074 -0.368 -1.454; C -1.364 1.409 0.058; H -0.885 2.368 0.274; H -2.096 1.201 0.838; H -1.881 1.484 -0.898; C 0.912 -0.106 1.733; H 1.391 0.853 1.950; H 1.676 -0.882 1.718; H 0.201 -0.328 2.529"}}, {"species": "iBu", "name": "isobutyl radical", "formula": "C4H9", "smiles": "[CH2]C(C)C", "spin": "doublet", "⟨S²⟩_in_ωB97M-V": 0.753}], "run_times": ["search over shapes, conformers and spins, with the learned potential OrbMol-v2, 3 runs (13 to 26 atoms): 25 to 233 s each on 4 vCPUs (AMD EPYC).", "PBE0-D3(BJ) relaxations and vibrations, in the DFT code (26 atoms): 265 s on 8 vCPUs (AMD EPYC).", "single points in four functionals, with PBE0's charges and bond orders, in the DFT code (26 atoms): 118 s on 8 vCPUs (AMD EPYC).", "PBE0-D3(BJ) relaxations and vibrations, in the DFT code, 2 runs (13 atoms): 43 to 67 s each on 4 vCPUs (AMD EPYC).", "single points in four functionals, with PBE0's charges and bond orders, in the DFT code, 2 runs (13 atoms): 35 to 63 s each on 4 vCPUs (AMD EPYC).", "CCSD(T) in a triple-zeta basis, and MP2 in a quadruple-zeta one, in the DFT code (26 atoms): 25 s on one H200.", "CCSD(T) in a triple-zeta basis, and MP2 in a quadruple-zeta one, in the DFT code (13 atoms): 96 s on 16 vCPUs (AMD EPYC).", "CCSD(T) in a triple-zeta basis, and MP2 in a quadruple-zeta one, in the DFT code (13 atoms): 80 s on 8 vCPUs (AMD EPYC).", "PBE0-D3(BJ) single points of the two unrelaxed fragments, in the DFT code (13 atoms): 7 s on 8 vCPUs (AMD EPYC)."]}